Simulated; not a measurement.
{"property": "core-level binding energies and their shifts (XPS)", "surface": "α-cristobalite SiO₂(101) with 4.9 single silanols per nm²", "species": "What this step leaves on the surface.", "step": "Hydrogen abstraction by a radical, on α-cristobalite SiO₂(101) with 4.9 single silanols per nm²: first Hf(NEtMe)₄ binds at O–H and loses NEtMe as HNEtMe; and in this step the radical H takes a hydrogen from the grafted group's NEtMe", "equation": "O–Hf(NEtMe)₃* + H → O–Hf(NEtMe)₂(NMeCHMe)* + H₂", "notation": "A star marks what is bound to the surface. The atoms before a grafted atom count the surface's hydrogens that its ligands have taken, and it may be bonded to more. NEtMe is ethylmethylamido.", "molecules": ["Hf(NEtMe)₄, tetrakis(ethylmethylamido)hafnium (TEMAH)", "H, hydrogen atom"], "structure_from": "r²SCAN+rVV10 in our DFT code relaxed it, after a search with a learned potential. Nothing here shows that the step occurs, and the product may have lower forms.", "series": ["Core levels after a step on α-cristobalite SiO₂(101) with 4.9 single silanols per nm²: first M(NEtMe)₄ binds at O–H and loses NEtMe as HNEtMe; and in this step the radical H takes a hydrogen from the grafted group's NEtMe, changing the central atom M", "Core levels after a step on α-cristobalite SiO₂(101) with 4.9 single silanols per nm²: first HfL₄ binds at O–H and loses L as HL; and in this step the radical H takes a hydrogen from the grafted group's L, changing the ligand L", "Core levels after a step on α-cristobalite SiO₂(101) with 4.9 single silanols per nm²: first Hf(NEtMe)₄ binds at O–H and loses NEtMe as HNEtMe; and in this step the radical R takes a hydrogen from the grafted group's NEtMe, changing the radical R"], "slab": "The slab was cut from the bulk crystal, with two sheets of tetrahedra. Its lowest layers are held at the bulk's places, and their cut bonds are capped with H. Its top was annealed with the learned potential PET-MAD-S 1.6, and r²SCAN+rVV10 then chose among several forms. Here its cell has 64 O, 32 Si, 38 H, Hf, 9 C and 3 N in all, on 1.63 nm², which makes 0.61 of the added species per nm².", "definition": "A binding energy is the energy that takes one electron out of that atom's core shell, with the other electrons relaxed and the nuclei held, as in the main line of an X-ray photoelectron spectrum (XPS). It counts from the clean face's vacuum level, with the substrate's own lines held where they are on the clean face, as spectra are aligned in practice. A measured spectrum counts from the sample's Fermi level, and so lies several eV lower, so it's the distances between the lines here, the substrate's included, that compare with one. A shift is this line less the other, so that a positive one is a higher binding energy. Its initial-state part is the change in the depth of the shell's Kohn–Sham level without a hole, and its final-state part is the rest, which is negative where the hole is better screened. Satellites, multiplets and vibrations are left out.", "method": "Plane-wave PAW DFT in VASP 6.6.1, in r²SCAN, HSE06 and PBEsol, all on that one structure, with a cutoff of 450 eV, real-space projectors, Gaussian smearing of 0.05 eV, the Γ point, and the Coulomb kernel cut off across the vacuum. The PAW files are O, Si_GW, H, Hf_sv_GW, C and N_GW. Each energy is the difference of two self-consistent total energies, with and without the hole (ΔSCF). The hole is spherical and has no spin, and the rest of the core is frozen. The runs are spin-polarised, with the total moment held at 1 μB. The electron leaves the slab. Our own classical correction turns the thin slab, with a hole in every cell, into a thick solid with one hole. It treats the hole as a charge in a layered dielectric (after Komsa and Pasquarello, Phys. Rev. Lett. 110, 095505, 2013), whose permittivity is the slab's own answer to a field in r²SCAN. With a hole the bands' fillings are held, with few or no empty bands, so VASP's warnings of too few bands and of their order are expected. The energy is minimised until a step gains under 3 meV, or for at most 21 steps (twice, if those still gain over 30), in PBEsol from the ground state's orbitals, and then in each other functional from the last one's. That aims at the state which grows out of the ground state, though where the hole pulls an empty level down, electrons can drift into it. Charges are Bader's, from critic2, and count the hole's own. They're only a rough guide to a shift, since a hole makes its atom's basin swell, and the border between two atoms of one element moves easily. So a species' gain of Bader electrons overstates what the hole draws from the slab, most of all where its atom is bonded to the surface. A bond here is a distance within about 0.4 Å of the sum of two covalent radii.", "scale": "The calculation gives only differences, so each functional is made to match one measured line of each element, which no shift depends on: Hf 4f7/2 at 14.2 eV from the Fermi level in hafnium (as given by the X-Ray Data Booklet), with HSE06 made to match r²SCAN on HfCl4 gas instead; N 1s at 405.52 eV in NH3 gas (as given by Jana and Herbert, 2023); C 1s at 290.84 eV in CH4 gas (as given by Wang and Chong, 2025); O 1s at 539.9 eV in H2O gas (as given by Ozaki et al., 2016); Si 2p3/2 at 107.1 eV in SiH4 gas (our estimate from the 107.3 eV that Ozaki et al., 2016 give for Si 2p, which we take for the doublet's centre). ", "known_errors": "Our lab check was on OH, water and small molecules on oxides, half of them on TiO₂. r²SCAN missed 14 measured shifts between two lines of one element in one sample by 0.30 eV on average, or 11% of their mean size (HSE06 by 0.31 eV and PBEsol by 0.29 eV), and by 1.1 at most, and had the right sign in 14 of the 14 of 0.2 eV or more. It missed 4 distances between lines of unlike elements by 0.34 eV on average, or 0.16% (HSE06 by 0.26 eV and PBEsol by 0.53 eV), and by 0.5 at most. That met our own marks. It had no case like this one, with such a species on this sort of substrate, so these values' errors may be larger. A transition metal's own line in a compound is less sure: r²SCAN missed 6 measured shifts of Ti, Cr, Fe and Co between gases by 0.45 eV on average, or 18% (HSE06 by 0.30 eV). The scale of Hf is set in a metallic crystal, and carries over to other materials less well. On such scales r²SCAN's binding energies of gases were off from measurements by -0.1 to +0.1 eV for Sn, -1.2 to -0.3 eV for Ti, -1.1 to -0.3 eV for Cr, +0.3 to +0.4 eV for Fe and +0.2 to +0.9 eV for Co (at most 0.3%), and no other element was tested. A distance between such a line and another element's has that error too, and shifts between like compounds should be surer. On the molecules by which we chose the PAW files, r²SCAN's shifts differed on average from those of all-electron PySCF, whose whole core relaxes, by 0.04 eV for Hf (2%; 3 molecules; 0.25 eV in the final-state part alone), 0.04 eV for N (1%; 8 molecules; 0.02 eV in the final-state part alone), 0.05 eV for C (1%; 10 molecules; 0.03 eV in the final-state part alone), 0.03 eV for O (2%; 8 molecules; 0.05 eV in the final-state part alone) and 0.18 eV for Si (7%; 6 molecules; 0.11 eV in the final-state part alone). In tests on a few insulators and semiconductors, a line moved by 0.03 eV on average and 0.16 at most with the holes twice as far apart, at the same coverage (21 holes, in PBEsol); by 0.03 eV on average and 0.10 at most with a thicker slab (9 holes, in PBEsol); by 0.01 eV on average and 0.08 at most with a finer k-mesh (15 holes, in PBEsol); by 0.03 eV on average and 0.13 at most with a cutoff of 600 eV and exact projectors (9 holes, in r²SCAN). Between our thin slabs of one compound, the distance of the substrate's own lines from each other varies by up to about 0.4 eV (0.7 in SrTiO₃). No shift of a surface species from a free molecule was checked against measurements, and such a one also has the error of the face's vacuum level. The lines are for this coverage, and include the field of the species in the other cells. In three PBEsol tests outside metals, a quarter of the coverage moved a line by 0.14 to 0.37 eV, or 14 to 27% of the species' change to the vacuum level. A line also depends on its structure: bonds 0.02 Å shorter moved one molecule's Hf 4f by 0.22 eV.", "substrate": {"about": "Its own lines are of a hole on one atom near the clean slab's middle, which is only 4 Å under its outermost atoms, moved by their initial-state shifts to the mean of that element's atoms there.", "binding_energy_eV": {"Si 2p3/2": {"r²SCAN": 108.64, "HSE06": 108.69, "PBEsol": 108.4}, "O 1s": {"r²SCAN": 537.97, "HSE06": 537.95, "PBEsol": 537.94}}, "electronic_permittivity_in_the_slab's_middle_in_r²SCAN": 2.2, "change_of_the_vacuum_level_from_the_clean_face's_in_r²SCAN_eV": -0.43}, "lines": [{"line": "Hf 4f7/2", "atom": "Hf1", "which_is": "Hf in C9H23HfN3, bonded to 3 N, and to 2 O of the surface", "atoms_like_it_with_itself": 1, "bond_lengths_ang": {"N": [2.02, 2.07, 2.11], "surface O": [1.99, 2.53]}, "height_over_the_clean_face's_outermost_heavy_atom_ang": 1.4, "binding_energy_eV": {"r²SCAN": 20.62, "HSE06": 20.58, "PBEsol": 20.34}, "shifts": [{"from": "free Hf(NEtMe)4's Hf bonded to 4 N", "eV": {"r²SCAN": 0.48, "HSE06": 0.46, "PBEsol": 0.48}, "initial-state_part_in_r²SCAN_eV": 1.2, "final-state_part_in_r²SCAN_eV": -0.72}], "in_r²SCAN": {"bader_charge_without_and_with_the_hole_e": [2.4, 2.35], "species'_gain_of_bader_electrons_with_the_hole": 0.19, "moment_without_and_with_the_hole_muB": [0.15, 0.51], "correction_for_the_hole's_images_already_included_eV": 2.25}}, {"line": "N 1s", "atom": "N2", "which_is": "N in C9H23HfN3, bonded to 2 C and Hf", "atoms_like_it_with_itself": 1, "bond_lengths_ang": {"C": [1.45, 1.46], "Hf": [2.02]}, "height_over_the_clean_face's_outermost_heavy_atom_ang": 2.5, "binding_energy_eV": {"r²SCAN": 402.64, "HSE06": 402.69, "PBEsol": 402.83}, "shifts": [{"from": "free Hf(NEtMe)4's N bonded to 2 C and Hf", "eV": {"r²SCAN": -0.11, "HSE06": -0.12, "PBEsol": -0.1}, "initial-state_part_in_r²SCAN_eV": 0.45, "final-state_part_in_r²SCAN_eV": -0.56}], "in_r²SCAN": {"bader_charge_without_and_with_the_hole_e": [-1.28, -1.2], "species'_gain_of_bader_electrons_with_the_hole": 0.11, "correction_for_the_hole's_images_already_included_eV": 2.28}}, {"line": "N 1s", "atom": "N3", "which_is": "N in C9H23HfN3, bonded to 2 C and Hf", "atoms_like_it_with_itself": 2, "bond_lengths_ang": {"C": [1.47, 1.48], "Hf": [2.11]}, "hydrogen_bonds": ["accepted from O, 1.70 Å from the H"], "height_over_the_clean_face's_outermost_heavy_atom_ang": 1.7, "binding_energy_eV": {"r²SCAN": 403.07, "HSE06": 403.14, "PBEsol": 403.24}, "shifts": [{"from": "free Hf(NEtMe)4's N bonded to 2 C and Hf", "eV": {"r²SCAN": 0.32, "HSE06": 0.32, "PBEsol": 0.31}, "initial-state_part_in_r²SCAN_eV": 0.86, "final-state_part_in_r²SCAN_eV": -0.54}], "in_r²SCAN": {"bader_charge_without_and_with_the_hole_e": [-1.29, -1.2], "species'_gain_of_bader_electrons_with_the_hole": 0.15, "range_of_the_like_atoms'_initial-state_shifts_from_this_one_eV": [0.0, 0.35], "correction_for_the_hole's_images_already_included_eV": 2.24}}, {"line": "C 1s", "atom": "C4", "which_is": "C in C9H23HfN3, bonded to 3 H and N", "atoms_like_it_with_itself": 2, "bond_lengths_ang": {"H": [1.09, 1.1, 1.1], "N": [1.45]}, "height_over_the_clean_face's_outermost_heavy_atom_ang": 3.8, "binding_energy_eV": {"r²SCAN": 290.59, "HSE06": 290.61, "PBEsol": 290.57}, "shifts": [{"from": "free Hf(NEtMe)4's C bonded to 3 H and N (the mean of 4 such atoms, at 290.79 eV in r²SCAN, which lie from 290.73 to 290.92)", "eV": {"r²SCAN": -0.2, "HSE06": -0.2, "PBEsol": -0.19}, "initial-state_part_in_r²SCAN_eV": 0.24, "final-state_part_in_r²SCAN_eV": -0.44}], "in_r²SCAN": {"bader_charge_without_and_with_the_hole_e": [0.38, -0.73], "species'_gain_of_bader_electrons_with_the_hole": 0.09, "range_of_the_like_atoms'_initial-state_shifts_from_this_one_eV": [0.0, 0.14], "correction_for_the_hole's_images_already_included_eV": 2.37}}, {"line": "C 1s", "atom": "C5", "which_is": "C in C9H23HfN3, bonded to 3 H and N", "atoms_like_it_with_itself": 1, "bond_lengths_ang": {"H": [1.1, 1.1, 1.1], "N": [1.46]}, "height_over_the_clean_face's_outermost_heavy_atom_ang": 3.3, "binding_energy_eV": {"r²SCAN": 291.19, "HSE06": 291.21, "PBEsol": 291.18}, "shifts": [{"from": "free Hf(NEtMe)4's C bonded to 3 H and N (the mean of 4 such atoms, at 290.79 eV in r²SCAN, which lie from 290.73 to 290.92)", "eV": {"r²SCAN": 0.4, "HSE06": 0.4, "PBEsol": 0.42}, "initial-state_part_in_r²SCAN_eV": 0.84, "final-state_part_in_r²SCAN_eV": -0.44}], "in_r²SCAN": {"bader_charge_without_and_with_the_hole_e": [0.32, -0.77], "species'_gain_of_bader_electrons_with_the_hole": 0.1, "correction_for_the_hole's_images_already_included_eV": 2.33}}, {"line": "C 1s", "atom": "C6", "which_is": "C in C9H23HfN3, bonded to 2 H, N and C", "atoms_like_it_with_itself": 2, "bond_lengths_ang": {"H": [1.1, 1.1], "N": [1.46], "C": [1.52]}, "height_over_the_clean_face's_outermost_heavy_atom_ang": 1.9, "binding_energy_eV": {"r²SCAN": 290.5, "HSE06": 290.54, "PBEsol": 290.49}, "shifts": [{"from": "free Hf(NEtMe)4's C bonded to 2 H, N and C", "eV": {"r²SCAN": -0.32, "HSE06": -0.31, "PBEsol": -0.34}, "initial-state_part_in_r²SCAN_eV": 0.37, "final-state_part_in_r²SCAN_eV": -0.69}], "in_r²SCAN": {"bader_charge_without_and_with_the_hole_e": [0.46, -0.72], "species'_gain_of_bader_electrons_with_the_hole": 0.07, "range_of_the_like_atoms'_initial-state_shifts_from_this_one_eV": [0.0, 0.2], "correction_for_the_hole's_images_already_included_eV": 2.25}}, {"line": "C 1s", "atom": "C7", "which_is": "C in C9H23HfN3, bonded to H, N and C", "atoms_like_it_with_itself": 1, "bond_lengths_ang": {"H": [1.08], "N": [1.37], "C": [1.48]}, "height_over_the_clean_face's_outermost_heavy_atom_ang": 2.5, "doubt": "The atom has a moment, so its measured line is split by the hole's spin, and this is only about the mean of those parts.", "binding_energy_eV": {"r²SCAN": 289.87, "HSE06": 289.85, "PBEsol": 289.89}, "shifts": [{"from": "free Hf(NEtMe)4's C bonded to 2 H, N and C", "eV": {"r²SCAN": -0.95, "HSE06": -1.01, "PBEsol": -0.95}, "initial-state_part_in_r²SCAN_eV": 0.15, "final-state_part_in_r²SCAN_eV": -1.1}], "in_r²SCAN": {"bader_charge_without_and_with_the_hole_e": [0.4, -0.62], "species'_gain_of_bader_electrons_with_the_hole": 0.11, "moment_without_and_with_the_hole_muB": [0.37, 0.3], "correction_for_the_hole's_images_already_included_eV": 2.28}}, {"line": "C 1s", "atom": "C8", "which_is": "C in C9H23HfN3, bonded to 3 H and C", "atoms_like_it_with_itself": 3, "bond_lengths_ang": {"H": [1.09, 1.09, 1.09], "C": [1.52]}, "height_over_the_clean_face's_outermost_heavy_atom_ang": 3.2, "binding_energy_eV": {"r²SCAN": 290.07, "HSE06": 290.09, "PBEsol": 290.07}, "shifts": [{"from": "free Hf(NEtMe)4's C bonded to 3 H and C", "eV": {"r²SCAN": -0.03, "HSE06": -0.03, "PBEsol": -0.03}, "initial-state_part_in_r²SCAN_eV": 0.46, "final-state_part_in_r²SCAN_eV": -0.49}], "in_r²SCAN": {"bader_charge_without_and_with_the_hole_e": [-0.02, -1.1], "species'_gain_of_bader_electrons_with_the_hole": 0.08, "range_of_the_like_atoms'_initial-state_shifts_from_this_one_eV": [-0.24, 0.05], "correction_for_the_hole's_images_already_included_eV": 2.33}}, {"line": "O 1s", "atom": "O9", "which_is": "surface O bonded to H and Si, and to Hf of the species", "atoms_like_it_with_itself": 1, "bond_lengths_ang": {"H": [0.97], "Si": [1.65], "species Hf": [2.53]}, "height_over_the_clean_face's_outermost_heavy_atom_ang": 0.0, "doubt": "Its energy was slow to settle, probably as electrons drifted into a level that the hole pulls down. So every functional's value may include some or all of that transfer, and a measured line may be split, or lie higher. ", "binding_energy_eV": {"r²SCAN": 538.96, "HSE06": 538.97, "PBEsol": 538.88}, "shifts": [{"from": "the substrate's own line", "eV": {"r²SCAN": 0.99, "HSE06": 1.02, "PBEsol": 0.94}, "initial-state_part_in_r²SCAN_eV": 0.9, "final-state_part_in_r²SCAN_eV": 0.09}], "in_r²SCAN": {"bader_charge_without_and_with_the_hole_e": [-1.48, -0.92], "correction_for_the_hole's_images_already_included_eV": 2.13}}, {"line": "O 1s", "atom": "O10", "which_is": "surface O bonded to Si, and to Hf of the species", "atoms_like_it_with_itself": 1, "bond_lengths_ang": {"Si": [1.59], "species Hf": [1.99]}, "height_over_the_clean_face's_outermost_heavy_atom_ang": -0.4, "binding_energy_eV": {"r²SCAN": 536.3, "HSE06": 536.28, "PBEsol": 536.32}, "shifts": [{"from": "the substrate's own line", "eV": {"r²SCAN": -1.68, "HSE06": -1.67, "PBEsol": -1.62}, "initial-state_part_in_r²SCAN_eV": -0.94, "final-state_part_in_r²SCAN_eV": -0.74}], "in_r²SCAN": {"bader_charge_without_and_with_the_hole_e": [-1.49, -0.85], "correction_for_the_hole's_images_already_included_eV": 2.12}}], "agreement_of_the_functionals": {"shifts_whose_sign_they_agree_on": 9, "shifts_whose_sign_they_disagree_on": 0, "other_shifts_within_0.1_eV_of_zero_in_one_or_more": 1, "their_mean_span": "0.03 eV, or 6% of the shifts' mean size"}, "clean_face's_top_atoms'_binding_energies_in_r²SCAN_eV": ["O bonded to H and Si, 0.3 Å deep: 538.52", "O bonded to 2 Si, 1.3 Å deep: 538.13", "O bonded to 2 Si, 1.9 Å deep: 538.04", "O bonded to 2 Si, 2.9 Å deep: 537.98"], "structure": {"about": "In Å, with z along the outward normal. The atoms with lines are numbered, and the rest of the species and the slab's nearest atoms follow.", "cell_ang": [[12.857, 0.0, 0.0], [-2.052, 12.692, 0.0], [0.0, 0.0, 23.0]], "atoms": ["Hf1 0.00 0.00 0.00", "N2 -1.66 -0.15 1.13", "N3 0.41 2.04 0.37", "C4 -1.82 -0.70 2.46", "C5 2.18 -0.71 1.93", "C6 -2.91 0.39 0.58", "C7 1.06 -2.68 1.16", "C8 -0.76 3.74 1.80", "O9 2.16 -0.09 -1.31", "O10 -0.88 -0.47 -1.72", "C 0.13 2.51 1.74", "C 1.53 2.81 -0.19", "H -1.76 3.51 1.42", "H -0.36 4.56 1.20", "H -0.86 4.10 2.83", "H 1.09 2.73 2.24", "H -0.34 1.71 2.31", "H 1.38 3.89 -0.04", "H 1.61 2.67 -1.27", "H 2.49 2.54 0.27", "C -3.94 -0.68 0.23", "H -4.28 -1.22 1.11", "H -3.51 -1.40 -0.47", "H -4.81 -0.22 -0.24", "H -2.66 0.95 -0.33", "H -3.34 1.11 1.29", "H -2.53 -1.54 2.49", "H -2.20 0.06 3.17", "H -0.87 -1.07 2.83", "C 0.05 -3.37 0.33", "N 1.15 -1.32 1.10", "H -0.98 -3.10 0.63", "H 0.14 -4.45 0.40", "H 0.15 -3.10 -0.73", "H 1.76 -3.22 1.79", "H 3.18 -1.08 1.67", "H 2.01 -0.91 3.00", "H 2.19 0.38 1.79", "H 2.54 -0.95 -1.07", "Si -1.21 -1.11 -3.14", "Si 2.55 0.54 -2.79", "H -0.79 2.67 -0.65", "H -3.77 2.70 -1.33", "O 1.24 1.39 -3.17", "O -1.50 3.05 -1.28", "O -0.75 -0.04 -4.29", "O -0.39 -2.49 -3.33", "O 2.78 -0.65 -3.86", "O 3.84 1.50 -2.68", "O -2.76 -1.52 -3.38", "O 2.72 -3.60 -1.68", "O -5.29 -1.68 -2.69", "O 0.10 4.71 -2.67", "O -4.69 2.71 -1.65", "O -1.57 -4.83 -2.69", "Si -0.52 -4.06 -3.64", "O 0.95 -4.68 -3.38", "O 2.63 4.85 -3.36", "O -4.12 0.67 -3.25", "Si 0.03 1.37 -4.25", "Si -4.23 -0.90 -3.63", "Si -1.17 3.71 -2.71"]}, "run_times": ["the ground state of a slab in VASP, in PBEsol and then r²SCAN and then HSE06, with its answer to a field (147 atoms): 3,667 s on 16 vCPUs (AMD EPYC).", "a core hole of a slab in VASP, in PBEsol and then r²SCAN and then HSE06, 10 runs (147 atoms): 1,795 to 2,457 s each on 16 vCPUs (AMD EPYC, Intel Xeon)."]}